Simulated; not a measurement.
{"formula": "BaLaCuSeS2", "space_group": "Cmcm", "property": "spin–orbit splittings at the band edges", "method": {"name": "r²SCAN with spin–orbit coupling", "program": "dft", "known_error": "In our tests on 11 semiconductors with no atom heavier than tellurium, r²SCAN's split-off energies were typically 5% under the measured ones (in Carrier and Wei, arXiv:cond-mat/0403409), while its gaps are usually too narrow, and its spin splittings have had only one test against measurement (Sakano et al., arXiv:1205.3005)."}, "notes": ["The bands, and so the gap, were made self-consistent with spin–orbit coupling, with no atom moved.", "The crystal has an inversion, which with time reversal keeps every level twofold, so no band's spins are split.", "Coordinates of k are in the reciprocal axes of the conventional cell.", "The remaining notes are on the crystal's structure and ground state.", "r²SCAN+rVV10 puts Cu's and Ag's filled d levels too high, so such a compound's gap is typically 0.6 to 1.1 eV too narrow, and can close."], "structure": {"cell": {"a": 4.173, "b": 13.638, "c": 11.053}, "sites": [["Ba", "4c", 0, 0.2444, 0.25], ["La", "4a", 0, 0, 0], ["Cu", "4c", 0, 0.5321, 0.25], ["Se", "4c", 0, 0.9252, 0.25], ["S", "8f", 0, 0.3683, 0.5791]], "relaxed_in": "r²SCAN+rVV10", "starting_structure": "a calculated one from the Open Quantum Materials Database"}, "values": {"r²SCAN_gap_without_the_coupling_eV": 1.56, "r²SCAN_gap_with_the_coupling_eV": 1.55, "valence_top_at": "Γ", "conduction_bottom_at": "zone-boundary point k = (0, 1, 0)", "valence_split_off_energy_eV": 0.054, "valence_spin_splitting_meV": 0, "valence_spin_splitting_coefficient_α_eV_Å": 0, "conduction_spin_splitting_meV": 0, "conduction_spin_splitting_coefficient_α_eV_Å": 0}, "ground_state": {"method": "r²SCAN+rVV10", "program": "dft", "energy_above_hull_meV_per_atom": 27, "magnetic_order": "none"}, "notes_on_the_results": {"notes": ["Without the coupling, the valence edge at Γ has three levels within 97 meV. With it, the second pair of levels there lies 81 meV lower than the first, and the third 123 meV lower. That fits one threefold level which the crystal field has split, with a split-off energy of 54 meV, though the levels' orbitals weren't examined.", "Without the coupling, the conduction edge isn't a threefold level that lies clear of the other bands, so it gets no split-off energy."]}, "run_times": {"this_property": ["r²SCAN single point, 2 runs (12 atoms): 15 s (40 k-points) and 26 s (144 k-points) on 4 vCPUs (AMD EPYC).", "r²SCAN single point with band energies, 2 runs (12 atoms, 40 k-points): 14 s (bands at 8 k-points) and 31 s (bands at 52 k-points) on 4 vCPUs (AMD EPYC).", "r²SCAN+SOC single point with band energies (12 atoms, 40 k-points, with a search for the band edges over many further k-points): 38 s on 16 vCPUs (AMD EPYC).", "Together these used 16 vCPU-minutes."]}}